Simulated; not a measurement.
{"formula": "SrAg2Al3", "space_group": "P6/mmm", "property": "surface energy and work function", "of": {"face": "(1 0 -1 1)", "terminations": ["Ag, with Al at 0.54 Å beneath it as cut", "SrAl2, with Ag at 1.09 Å beneath it as cut"]}, "method": {"name": "r²SCAN on a slab", "program": "dft", "known_error": "In our r²SCAN tests, work functions were 0.2 eV too low on average and up to 0.7 (37 faces of 16 crystals), and five elements' mean surface energies within 21% of measurement; compounds' are untested."}, "notes": ["The surface stress is rough: in our test on one face of a metal, it went from 0.8 to 1.9 N/m with the mesh and the thickness.", "The slab's two sides differ, so its energy and stress are their means, and any pair of numbers is in the order of the terminations.", "The slab is bare and stoichiometric. A learned potential (PET-OMat) chose its cut and starting positions, from which r²SCAN relaxed it, with its middle held. A reconstruction may have been missed, and no other thickness was tried."], "values": {"mean_surface_energy_J_per_m2": 1.13, "work_function_eV": [4.12, 3.36], "mean_tensile_surface_stress_averaged_over_directions_N_per_m": 1.2, "outer_atoms_move_out_from_slab_middle_A": [{"Ag": -0.1}, {"Al": -0.01, "Sr": 0.03}]}, "structure": {"cell": {"a": 5.63, "c": 4.41}, "sites": [["Sr", "1a", 0, 0, 0], ["Ag", "2c", "1/3", "2/3", 0], ["Al", "3g", 0.5, 0, 0.5]], "relaxed_in": "r²SCAN", "starting_structure": "a calculated one from the Alexandria database", "slab": {"atoms": 30, "thickness_A": 16.4, "surface_cell": {"a": 5.63, "b": 7.15, "gamma": 66.8}}}, "ground_state": {"method": "r²SCAN", "program": "dft", "energy_above_hull_meV_per_atom": 0, "magnetic_order": "none"}, "notes_on_the_results": {"notes": ["The cut breaks 16.2 Ag–Al (2.74 Å), 16.2 Sr–Al (3.58 Å), 8.1 Sr–Ag (3.25 Å), 5.4 Al–Al (2.81 Å) and 2.7 Ag–Ag (3.25 Å) bonds per nm², for the two new faces together.", "Another cut of this face gives 1.14 J/m², as the mean of its two sides.", "Another cut of this face gives 1.17 J/m²."]}, "run_times": {"this_property": ["The learned potential PET-OMat, first guess at the structure, which DFT may not use (6 atoms): 9 s on 4 vCPUs (AMD EPYC).", "The learned potential PET-OMat, screening and relaxations of candidate slabs, 3 runs (at most 112 atoms): from 27 s (1 face) to 2.2 min (12 faces) on 16 vCPUs, summing to 3.2 min.", "r²SCAN relaxation in a fixed cell, 5 runs (cell with vacuum): from 16 s (18 atoms, 63 k-points, 4 steps) to 6.2 min (60 atoms, 24 k-points, 4 steps) on 16 vCPUs, summing to 13 min.", "r²SCAN single point, 6 runs: from 22 s (24 atoms, 100 k-points, cell with vacuum) to 5.5 min (60 atoms, 48 k-points, cell with vacuum) on 16 vCPUs, summing to 11 min.", "r²SCAN single point, 3 runs (6 atoms): from 14 s (1,500 k-points) to 72 s (1,820 k-points) on 4 vCPUs (Intel Xeon), summing to 2.0 min.", "Together these used 7.5 vCPU-hours.", "These runs were for 5 cuts of its faces together."]}}